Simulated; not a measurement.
{"formula": "TiPdCuZn", "space_group": "F-43m", "property": "plasma frequency and Fermi velocity", "method": {"name": "r²SCAN", "program": "The DFT code and BoltzTraP2 26.3.1", "known_error": "In our tests on 28 metals, its plasma frequencies missed the measured ones by 13% in the median and were mostly too high, most of all in the magnets Fe and FeSn, at 1.7 and 2.6 times the measured."}, "notes": ["BoltzTraP2 interpolated the bands from 120 irreducible k-points. The sums over the Fermi surface are at 300 K, without spin–orbit coupling. The plasma frequency is Drude's, unscreened. All electrons are taken to have one mean free path λ, which isn't calculated. Correlations that make electrons heavier are left out."], "structure": {"cell": {"a": 6.075}, "sites": [["Ti", "4a", 0, 0, 0], ["Pd", "4c", 0.25, 0.25, 0.25], ["Cu", "4d", 0.75, 0.75, 0.75], ["Zn", "4b", 0.5, 0.5, 0.5]], "relaxed_in": "r²SCAN", "starting_structure": "a calculated one from the Open Quantum Materials Database"}, "values": {"plasma_frequency_eV": 4.22, "rms_fermi_velocity_1e5_m_per_s": 3.5, "resistivity_times_mean_free_path_1e-16_ohm_m2": 10.2}, "ground_state": {"method": "r²SCAN", "program": "dft", "energy_above_hull_meV_per_atom": 43, "magnetic_order": "none"}, "notes_on_the_results": {"notes": ["On their own k-mesh, these sums have 0.78 states per eV and atom at the Fermi level."]}, "run_times": {"this_property": ["r²SCAN single point with band energies, 3 runs (4 atoms, 9×9×9 k-mesh): from 7 s (bands at 56 k-points) to 16 s (bands at 320 k-points) on 4 vCPUs (AMD EPYC), summing to 34 s.", "BoltzTraP2, band interpolation and Boltzmann transport, 2 runs (4 atoms, 4 bands): 7 s (56 irreducible k-points) and 7 s (120 irreducible k-points) on 4 vCPUs (AMD EPYC).", "Together these used 3.2 vCPU-minutes."]}}